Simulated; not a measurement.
{"formula": "Pb0.745Zn0.255S", "space_group": "Fm-3m", "property": "random alloy", "of": {"alloy": "Pb1-xZnxS", "x": 0.255}, "method": {"name": "r²SCAN+rVV10 on a special quasirandom cell of 110 atoms, at 0 K and without the entropy of mixing; the gap is HSE06's without spin–orbit coupling, self-consistent on one k-point, plus what a dense mesh adds in the end members, and with degenerate band edges averaged", "program": "The DFT code, and icet 4.0 for the arrangement", "known_error": "We have no test on such alloys, and in our tests on seven alloys with a gap and no moments, whose interaction parameters were between 0 and 0.25 eV, those lay 0.03 eV from measured or fitted values on average, usually above."}, "notes": ["The distances are means over each shared site's 6 nearest atoms in the structure that is given, and leave out any bond that the cell has formed since.", "The formation energy is relative to fcc Pb, hcp Zn and orthorhombic S₈.", "Our list of phases has no other structure of this formula, so none was compared."], "caution": "Some of these results are doubtful; see the notes after them.", "structure": {"cell": {"a": 5.822}, "sites": [[{"Pb": 0.745, "Zn": 0.255}, "4a", 0, 0, 0], ["S", "4b", 0.5, 0.5, 0.5]], "relaxed_in": "r²SCAN+rVV10", "starting_structure": "one between the relaxed PbS and ZnS, both begun in the structure of PbS, which is a measured one from the Crystallography Open Database"}, "values": {"band_gap_eV": null, "end_members_gaps_in_this_structure_eV": {"PbS": 0.8, "ZnS": 0.73}, "mixing_energy_meV_per_atom": 30.9, "interaction_parameter_eV_per_shared_site": 0.325, "formation_energy_eV_per_atom": -0.646, "density_g_per_cm3": 6.84, "volume_Å3_per_atom": 24.66, "volume_above_vegards_law_percent": 5.9, "mean_lengths_of_the_given_structures_bonds_Å": {"Pb–S": 3.0, "Zn–S": 2.8}}, "ground_state": {"method": "r²SCAN+rVV10", "program": "dft", "energy_above_hull_meV_per_atom": 102}, "notes_on_the_results": {"notes": ["The cell didn't keep the structure that is given, since its atoms moved up to 0.9 Å from their sites, so its values are those of a distorted form.", "Its gap in HSE06 has no value. Taken as they stand, this cell's levels give 1.74 eV, but that is 1.0 eV above the line between the end members' gaps, which may come from a distortion that they weren't free to make, or from so small a cell's lack of the clusters that would narrow it.", "By a learned potential, ZnS would distort in this structure and gain 75 meV per atom. Its energy and volume leave that out, while the alloy's cell was free to distort, so the mixing energy may be too low, and the departure from Vegard's law may be the distortion's.", "Among measured and predicted phases the hull is of PbS (Fm-3m) and ZnS (F-43m), and lies 71 meV per atom below the end members in this structure, from which the mixing energy is taken.", "The structure is the supercell's average, in PbS's symmetry, and the atoms lie up to 0.93 Å from its sites. A learned potential took the relaxation's first steps, and DFT finished it."]}, "run_times": {"this_property": ["r²SCAN+rVV10 single point, 11 runs (2 atoms): from 3 s (6×6×6 k-mesh) to 8 s (440 k-points) on 4 vCPUs, summing to 57 s.", "r²SCAN+rVV10 relaxation, 5 runs (2 atoms): from 5 s (7×7×7 k-mesh, 5 steps) to 7 s (6×6×6 k-mesh, 5 steps) on 4 vCPUs, summing to 30 s.", "r²SCAN+rVV10 relaxation (110 atoms, 2×2×2 k-mesh, 6 steps): 3.5 min on 16 vCPUs (AMD EPYC).", "r²SCAN+rVV10 single point with band energies, 7 runs (2 atoms): from 3 s (432 k-points, bands at 12 k-points) to 9 s (432 k-points, bands at 97 k-points) on 4 vCPUs, summing to 41 s.", "r²SCAN+rVV10 single point with band energies (110 atoms, 1 k-point, bands at 4 k-points): 36 s on 16 vCPUs (AMD EPYC).", "r²SCAN+rVV10+SOC single point with band energies, 4 runs (2 atoms): from 3 s (6×6×6 k-mesh, bands at 7 k-points) to 7 s (55 k-points, bands at 3 k-points) on 4 vCPUs, summing to 23 s.", "r²SCAN+rVV10+SOC single point with band energies (110 atoms, 1 k-point, bands at 1 k-point): 1.8 min on 16 vCPUs (AMD EPYC).", "The learned potential PET-MAD, first guess at the structure, which DFT may not use (2 atoms): 12 s on 4 vCPUs (Intel Xeon).", "The learned potential PET-MAD, relaxations of the shaken end members, with the choice of their supercell (110 atoms): 89 s on 4 vCPUs (Intel Xeon).", "HSE06 single point with band energies, 4 runs (2 atoms, bands at 3 k-points): from 7 s (7×7×7 k-mesh) to 9 s (55 k-points) on 16 vCPUs (AMD EPYC), summing to 30 s.", "icet and the learned potential PET-MAD, search for a special quasirandom structure, and its relaxation to start DFT from (110 atoms): 2.1 min on 4 vCPUs (Intel Xeon).", "HSE06 single point with unfolded bands (110 atoms, 1 k-point, bands at 1 k-point): 17 min on 32 vCPUs (AMD EPYC).", "Together these used 11 vCPU-hours.", "Of these, the runs added for a random alloy's supercell (methods run: r²SCAN+rVV10, a learned potential, HSE06, r²SCAN+rVV10+SOC) used 11 vCPU-hours.", "A calculation may also rest on runs that weren't added for it.", "Its runs, timed or not, include those on its pure end members."]}}